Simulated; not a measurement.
{"title": "Rh dissolved in hexagonal VN", "series": ["Guests in hexagonal VN, between the sites", "Guests in hexagonal VN, on the N site", "Guests in hexagonal VN, on the V site", "Rh in conducting nitrides, between the sites", "Rh in conducting nitrides, on a metal's site", "Rh in conducting nitrides, on a non-metal's site"], "method": "Plane-wave PAW DFT in our DFT code, in a neutral periodic cell of the ideal crystal, of fixed size, at 0 K, with no zero-point energy or spin–orbit coupling. The learned potential PET-OMat-S 1.0 proposed starting structures, and gives none of the values. r²SCAN relaxed them with quicker settings: a 2×2×2 k-mesh, a smearing of 0.2 eV, coarser grids, larger cores for a host's late metals, and plane waves that fade out around 390 eV. r²SCAN's energies are single points at those structures, on a 6×6×6 mesh (interpolated from a coarser one) with that cutoff at 510 eV and a search for lower electronic and magnetic states, and are extrapolated from a smearing of 0.1 eV to none. PBEsol, RPBE and optB86b-vdW gave single points on the coarse mesh, with spin only where r²SCAN has moments and with those structures stretched to each one's own lattice, and take r²SCAN's correction for the mesh.", "definitions": "A solution energy is that of putting one guest atom in the crystal, and is positive where that costs energy. The guest comes from face-centred cubic Rh. A removed host atom goes to a reservoir at either of two limits. Each is where the host meets that pure element (body-centred cubic V; N₂ gas) or, if that comes first, where the other element's vacancies cost nothing. Each method has its own limits, which are named as in r²SCAN. These are outer bounds, which ignore antisites, the host's other compounds and any that the guest would form. A relaxation volume is by how much the defect would swell the crystal at a fixed shape (which the bulk modulus also assumes), from the cell's pressure. The strain energy is roughly what that swelling would take off the solution energy, and hasn't been taken off. A route's highest saddle includes the making of any vacancy, and so is its activation energy in equilibrium, along its easiest direction. Routes and sites that aren't listed aren't compared, and may be lower.", "known_errors": "These solution energies haven't been checked against measurements. Interstitials' barriers in compounds haven't been checked against measurements. In compounds, activation energies were on average 51% off the measured ones, and 9 of 10 were too high. That misses our mark for the values. In tests, a final mesh 1.6 times as dense moved 9 solution energies by 0.03 eV on average (0.9% of their size, and 0.06 eV at most). Cells of twice the size moved 15 solution energies by 0.05 eV on average (1.4% of their size, and 0.19 eV at most). VASP in our DFT code's place moved 9 solution energies by 0.01 eV on average (0.3% of their size, and 0.03 eV at most).", "doubts": ["Some of these results are doubtful; see the notes after them."], "host": {"name": "hexagonal VN", "structure": "WC type", "space_group": "P-6m2 (187)", "r²SCAN lattice constants, Å": [2.728, 2.728, 2.633], "r²SCAN bulk modulus, GPa": 359, "supercell": "128 sites, at least 10.53 Å from their images", "formation energy, eV per atom": {"r²SCAN": -1.35, "PBEsol": -1.38, "RPBE": -0.97, "optB86b-vdW": -1.37}, "r²SCAN mean Bader charges, e": {"V": 1.49, "N": -1.49}, "r²SCAN chemical potentials, in eV from the pure elements'": {"V-rich": {"V": 0.0, "N": -2.71}, "N-rich": {"V": -2.71, "N": 0.0}}}, "sites": {"on the V site": {"solution energy, eV": {"against pure V": {"r²SCAN": 4.71, "PBEsol": 4.51, "RPBE": 4.32, "optB86b-vdW": 4.52}, "V-rich": {"r²SCAN": 4.71, "PBEsol": 4.51, "RPBE": 4.32, "optB86b-vdW": 4.52}, "N-rich": {"r²SCAN": 2.0, "PBEsol": 1.75, "RPBE": 2.37, "optB86b-vdW": 1.79}}, "agreement": "r²SCAN, PBEsol, RPBE and optB86b-vdW put its value against pure V from 4.32 to 4.71 eV, a spread of 8% of r²SCAN's value.", "in r²SCAN": {"guest's nearest atoms' distances, Å": {"N": [2.08, 2.08, 2.08, 2.08, 2.34, 2.34], "V": [2.6, 2.6, 2.64, 2.64]}, "guest's Bader charge, e": 0.5, "guest's Bader volume, Å³": 12.1, "guest's moment, μB": 0.0, "relaxation volume, Å³": 3.4, "those distances in the perfect crystal, Å": {"N": [2.05, 2.05, 2.05, 2.05, 2.05, 2.05], "V": [2.63, 2.63]}, "guest's distance from the site, Å": 0.19, "largest move of a host atom, Å": 0.14, "strain energy of the fixed cell, eV": 0.01, "atoms around the guest (x y z from it, Å)": "N -1.44 -0.63 -1.36; N 1.44 -0.63 -1.36; N -1.43 -0.63 1.36; N 1.43 -0.63 1.36; N 0.00 1.88 -1.40; N 0.00 1.88 1.40; V -1.39 -2.19 0.00; V 1.39 -2.19 0.00; V 0.00 0.21 -2.63; V 0.00 0.21 2.63; V -2.73 0.17 0.00; V 2.74 0.17 0.00; V -1.34 2.56 0.00; V 1.34 2.56 0.00; N 0.00 -2.97 -1.32; N 0.00 -2.97 1.32; N 2.72 1.77 -1.31; N -2.72 1.77 -1.31; N 2.72 1.77 1.31; N -2.72 1.77 1.31"}}, "on the N site": {"solution energy, eV": {"against pure N": {"r²SCAN": 9.35, "PBEsol": 9.56, "RPBE": 8.26, "optB86b-vdW": 9.27}, "V-rich": {"r²SCAN": 6.65, "PBEsol": 6.8, "RPBE": 6.31, "optB86b-vdW": 6.54}, "N-rich": {"r²SCAN": 9.35, "PBEsol": 9.56, "RPBE": 8.26, "optB86b-vdW": 9.27}}, "agreement": "r²SCAN, PBEsol, RPBE and optB86b-vdW put its value against pure N from 8.26 to 9.56 eV, a spread of 14% of r²SCAN's value.", "in r²SCAN": {"guest's nearest atoms' distances, Å": {"V": [2.16, 2.16, 2.16, 2.4, 2.4, 2.4], "N": [2.28, 2.8, 2.8, 2.8, 2.8, 2.8, 2.8]}, "guest's Bader charge, e": -0.69, "guest's Bader volume, Å³": 14.2, "guest's moment, μB": 0.0, "relaxation volume, Å³": 14.9, "those distances in the perfect crystal, Å": {"V": [2.05, 2.05, 2.05, 2.05, 2.05, 2.05], "N": [2.63, 2.63]}, "guest's distance from the site, Å": 0.38, "largest move of a host atom, Å": 0.34, "strain energy of the fixed cell, eV": 0.23, "atoms around the guest (x y z from it, Å)": "V 0.00 -1.90 -1.03; V 1.65 0.95 -1.03; V -1.65 0.95 -1.03; N 0.00 0.00 -2.28; V 1.42 0.82 1.75; V 0.00 -1.65 1.75; V -1.43 0.82 1.75; N 2.77 0.02 0.39; N 1.40 2.39 0.39; N 1.37 -2.41 0.39; N -1.37 -2.41 0.39; N -1.41 2.39 0.39; N -2.78 0.02 0.39; N 0.00 0.00 3.01; V 2.73 -1.58 -0.93; V 0.00 3.16 -0.93; V -2.74 -1.58 -0.93"}}, "added, as an interstitial": {"solution energy, eV": {"r²SCAN": 12.4, "PBEsol": 12.48, "RPBE": 11.63, "optB86b-vdW": 12.2}, "agreement": "r²SCAN, PBEsol, RPBE and optB86b-vdW put it from 11.63 to 12.48 eV, a spread of 7% of r²SCAN's value.", "in r²SCAN": {"form": "The guest lies off the sites, 1.37 Å from the nearest.", "guest's nearest atoms' distances, Å": {"N": [1.84, 1.91, 2.0], "V": [2.17, 2.17, 2.31, 2.31, 2.37, 2.37]}, "guest's Bader charge, e": -0.2, "guest's Bader volume, Å³": 11.7, "guest's moment, μB": 0.0, "relaxation volume, Å³": 23.8, "atoms around the guest (x y z from it, Å)": "N 0.65 -1.72 0.00; N -1.38 1.32 0.00; N 1.64 1.14 0.00; V -1.47 -0.57 1.48; V -1.47 -0.57 -1.48; V 1.71 -0.71 1.38; V 1.71 -0.71 -1.38; V 0.16 1.94 1.36; V 0.16 1.94 -1.36; N -2.62 -1.34 0.00; N 0.15 -1.39 2.64; N 0.15 -1.39 -2.64; N -1.25 1.03 -2.66; N -1.25 1.03 2.66; N 1.53 1.00 2.64; N 1.53 1.00 -2.64; V 0.19 -3.00 -1.34; V 0.19 -3.00 1.34; N 3.01 -1.39 0.00; N 0.17 3.43 0.00; V -2.64 1.84 -1.35; V -2.64 1.84 1.35", "strain energy of the fixed cell, eV": 0.59}}}, "compared": {"V-rich": {"lowest of these sites": {"r²SCAN": "V site", "PBEsol": "V site", "RPBE": "V site", "optB86b-vdW": "V site"}, "each route's highest saddle over the guest on its lowest site, eV": {"as an interstitial": {"r²SCAN": 8.67, "PBEsol": 8.9, "RPBE": 8.18, "optB86b-vdW": 8.57}, "by V vacancies": {"r²SCAN": 6.76, "PBEsol": 7.17, "RPBE": 6.15, "optB86b-vdW": 6.97}, "by N vacancies": {"r²SCAN": 5.58, "PBEsol": 5.83, "RPBE": 5.23, "optB86b-vdW": 5.56}}, "lowest of these routes": {"r²SCAN": "by N vacancies", "PBEsol": "by N vacancies", "RPBE": "by N vacancies", "optB86b-vdW": "by N vacancies"}}, "N-rich": {"lowest of these sites": {"r²SCAN": "V site", "PBEsol": "V site", "RPBE": "V site", "optB86b-vdW": "V site"}, "each route's highest saddle over the guest on its lowest site, eV": {"as an interstitial": {"r²SCAN": 11.38, "PBEsol": 11.66, "RPBE": 10.13, "optB86b-vdW": 11.3}, "by V vacancies": {"r²SCAN": 4.05, "PBEsol": 4.42, "RPBE": 4.2, "optB86b-vdW": 4.24}, "by N vacancies": {"r²SCAN": 13.71, "PBEsol": 14.11, "RPBE": 11.07, "optB86b-vdW": 13.76}}, "lowest of these routes": {"r²SCAN": "by V vacancies", "PBEsol": "by V vacancies", "RPBE": "by V vacancies", "optB86b-vdW": "by V vacancies"}}}, "notes_on_the_results": {"doubts": ["In r²SCAN the guest and a vacancy on the N sites still attract by 0.25 eV when 4.72 Å apart. If that comes from the cell's size, that site's solution, binding and activation energies are off by up to as much.", "The route by N vacancies has doubts, which its own record lists."]}, "run_times": ["r²SCAN relaxation of the perfect supercell, in our DFT code (128 atoms): 50 s on 16 vCPUs (AMD EPYC).", "r²SCAN single points at the full cutoff, on the fine mesh with a search for lower electronic states, and on the coarse mesh, in our DFT code (128 atoms): 379 s on 32 vCPUs (AMD EPYC).", "single points in PBEsol, RPBE, optB86b-vdW, in our DFT code (128 atoms): 97 s on 8 vCPUs (AMD EPYC).", "relaxations of a reference crystal or molecule in each functional, in our DFT code, 8 runs (1 to 2 atoms): 7 to 26 s each on 8 vCPUs (AMD EPYC).", "a search for single sites' forms with the learned potential PET-OMat-S 1.0, which only proposes structures, 2 runs (128 atoms): 59 to 81 s each on 4 vCPUs (Intel Xeon).", "r²SCAN relaxations of one site, in our DFT code, 2 runs (128 atoms): 210 to 213 s each on 8 vCPUs (AMD EPYC 9755).", "r²SCAN single points at the full cutoff, on the fine mesh with a search for lower electronic states, and on the coarse mesh, in our DFT code, 5 runs (128 to 129 atoms): 30 to 75 s each on one H100.", "single points in PBEsol, RPBE, optB86b-vdW, in our DFT code, 3 runs (128 to 129 atoms): 11 to 38 s each on one H100.", "a search for forms and paths with the learned potential PET-OMat-S 1.0, which only proposes structures (129 atoms): 1,258 s on 8 vCPUs (AMD EPYC).", "a stretch of the search for the lowest path, which is many r²SCAN relaxations and elastic bands, in our DFT code (129 atoms): 631 s on one H100."]}